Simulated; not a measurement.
{"material": "monolayer SnO on NiSi₂(110)", "family": "contacts to monolayer semiconductors", "design": {"channel": "SnO", "contact": "NiSi2", "face": "(110)"}, "system": "monolayer SnO on NiSi₂(110)", "channel": "SnO", "contact": "NiSi₂", "contact_structure": "fluorite", "contact_face": "(110)", "method": "One unstrained sheet on a slab of the contact, relaxed in r²SCAN+rVV10 by our DFT code, with 0.1 eV of Gaussian smearing, from a structure that the learned potential PET-MAD had chosen and relaxed. The free sheet's HSE06 band edges, with spin–orbit shifts from r²SCAN in VASP, are placed by the electrostatic potential at the sheet's innermost atoms. The values are the cells' weighted mean.", "check_against_measurements": {"summary": "Against published spectra of 18 monolayers on clean conductors (such as those of Bruix et al.), hole barriers were 0.20 eV off (root mean square, and 0.64 at worst), and the change from one channel to another 0.13 eV off, while three monolayer transistors' electron barriers (Xing et al. and Liu et al.) were 0.16 to 0.63 eV under the calculated ones. The change from one contact to another is much less sure: in those spectra it was 0.23 eV off, no better than predicting no change (0.20), and in devices, mostly of thicker flakes that were calculated as one sheet, it was 0.34 eV off against 0.42, a gain that rests on one laboratory's series, with only 5 of 14 large calculated changes measured at half their size or more. One more measured contact gave no result, as its relaxation didn't settle. A later comparison, with one spectrum each of MoSSe, WSSe, PtTe₂, phosphorene, arsenene and PbI₂ (such as that of Sakano et al.), was worse: their hole barriers were 0.38 eV off (0.73 for phosphorene), and a change of channel 0.41 eV, against 0.73 for predicting none. Beyond those, only the dichalcogenides of Mo and W, PtSe₂, InSe and GaSe were compared. The other properties, the metallic compounds and most of the other contacts weren't.", "properties": {"electron barrier": {"bar": "missed, with an error of 0.23 eV in a change of contact in spectra, against 0.20 for predicting no change, though it met the bar in devices and, over all the spectra, for a change of channel", "least_change_taken_as_resolved": "0.45 eV"}, "hole barrier": {"bar": "missed, with an error of 0.23 eV in a change of contact in spectra, against 0.20 for predicting no change, though it met the bar in devices and, over all the spectra, for a change of channel", "least_change_taken_as_resolved": "0.45 eV"}}, "failed": {"a barrier's change between two contacts, against spectra": "an error in a change of 0.23 eV, against a bar of 0.40 and 0.20 for predicting no change, though it beat that against devices"}}, "limits": "This is an ideal, clean and static contact to an undoped sheet, unlike a metal that is evaporated straight onto one. The free sheet's edges are moved rigidly, which leaves out the contact's screening of the gap and the mixing of their states. Barriers read from transistors can be far lower. Only pure Fe, Co and Ni have spin, and no charge density wave is looked for. The sheet can shift one thin slab's work function by up to about 0.3 eV.", "caution": "Some of these results are doubtful; see the notes after them.", "definitions": "The electron barrier is the sheet's conduction edge less the Fermi level, and the hole barrier the Fermi level less its valence edge. The spacing is between the two facing planes of atoms. The work of separation parts the two without letting either relax.", "free_sheet": {"structure": "litharge type", "lattice_A": [3.755, 3.755], "ionisation_energy_eV": 6.131, "electron_affinity_eV": 2.143}, "values": {"electron_barrier_eV": 1.533, "hole_barrier_eV": 2.455, "work_function_of_slab_underside_eV": 4.75, "vacuum_level_change_on_adding_sheet_eV": -1.026, "rigid_work_of_separation_J_per_m2": 0.956, "spacing_between_outer_planes_A": 2.494}, "cells": [{"contact_thickness": "5 planes", "contact_strains": [-0.0121, -0.0221], "area_A2": 98.69, "weight": 0.5, "values": {"electron_barrier_eV": 1.547, "hole_barrier_eV": 2.442, "work_function_of_slab_underside_eV": 4.814, "vacuum_level_change_on_adding_sheet_eV": -1.078, "rigid_work_of_separation_J_per_m2": 0.934, "spacing_between_outer_planes_A": 2.476}, "largest_force_eV_per_A": 0.012, "structure_from_learned_potential": {"cell_A": [[3.755, 0.0, 0.0], [0.0, 26.284, 0.0], [0.0, 0.0, 26.75]], "symbols": ["Sn", "Sn", "O", "O", "Sn", "Sn", "O", "O", "Sn", "Sn", "O", "O", "Sn", "Sn", "O", "O", "Sn", "Sn", "O", "O", "Sn", "Sn", "O", "O", "Sn", "Sn", "O", "O", "Si", "Si", "Si", "Si", "Si", "Si", "Si", "Si", "Si", "Si", "Ni", "Ni", "Ni", "Ni", "Ni", "Si", "Si", "Si", "Si", "Si", "Si", "Si", "Si", "Si", "Si", "Ni", "Ni", "Ni", "Ni", "Ni", "Si", "Si", "Si", "Si", "Si", "Si", "Si", "Si", "Si", "Si", "Ni", "Ni", "Ni", "Ni", "Ni", "Si", "Si", "Si", "Si", "Si", "Si", "Si", "Si", "Si", "Si", "Ni", "Ni", "Ni", "Ni", "Ni", "Si", "Si", "Si", "Si", "Si", "Si", "Si", "Si", "Si", "Si", "Ni", "Ni", "Ni", "Ni", "Ni"], "positions_A": [[3.76, 14.451, 19.374], [5.638, 16.435, 17.216], [3.761, 16.314, 18.244], [5.638, 14.454, 18.117], [3.761, 18.084, 19.75], [5.638, 19.966, 17.38], [3.76, 19.994, 18.736], [5.638, 18.055, 18.619], [3.76, 21.929, 19.696], [5.637, 23.554, 17.149], [3.761, 23.721, 18.211], [5.637, 21.926, 18.543], [3.76, 25.604, 19.322], [5.637, 27.593, 17.162], [3.76, 27.591, 18.242], [5.637, 25.605, 18.096], [3.761, 29.58, 19.327], [5.638, 31.628, 17.149], [3.762, 31.463, 18.215], [5.638, 29.578, 18.101], [3.761, 33.257, 19.693], [5.637, 35.215, 17.371], [3.76, 35.19, 18.73], [5.638, 33.261, 18.541], [3.761, 37.101, 19.74], [5.639, 38.758, 17.21], [3.761, 38.878, 18.235], [5.638, 37.136, 18.606], [0.003, 20.972, 14.825], [0.002, 15.665, 14.745], [0.001, 10.424, 14.802], [0.003, 5.136, 14.727], [0.0, -0.086, 14.75], [3.756, 2.718, 14.75], [3.758, 23.78, 14.726], [3.758, 18.493, 14.798], [3.757, 13.247, 14.742], [3.759, 7.944, 14.82], [1.88, 17.046, 14.822], [1.879, 11.865, 14.82], [1.881, 6.491, 14.82], [1.877, 1.314, 14.772], [1.881, 22.421, 14.819], [1.877, 23.656, 12.881], [1.877, 18.399, 12.881], [1.877, 13.142, 12.881], [1.877, 7.885, 12.881], [1.877, 2.628, 12.881], [1.877, 5.257, 12.881], [1.877, 0.0, 12.881], [1.877, 21.027, 12.881], [1.877, 15.77, 12.881], [1.877, 10.514, 12.881], [0.0, 19.713, 12.756], [0.0, 14.456, 12.756], [0.0, 9.199, 12.756], [0.0, 3.943, 12.756], [0.0, 24.97, 12.756], [3.755, 0.0, 10.894], [3.755, 21.027, 10.894], [3.755, 15.77, 10.894], [3.755, 10.514, 10.894], [3.755, 5.257, 10.894], [0.0, 7.885, 10.894], [0.0, 2.628, 10.894], [0.0, 23.656, 10.894], [0.0, 18.399, 10.894], [0.0, 13.142, 10.894], [1.877, 22.342, 10.934], [1.877, 17.085, 10.934], [1.877, 11.828, 10.934], [1.877, 6.571, 10.934], [1.877, 1.314, 10.934], [1.877, 2.628, 8.955], [1.877, 23.656, 8.955], [1.877, 18.399, 8.955], [1.877, 13.142, 8.955], [1.877, 7.885, 8.955], [1.877, 10.514, 8.955], [1.877, 5.257, 8.955], [1.877, 0.0, 8.955], [1.877, 21.027, 8.955], [1.877, 15.77, 8.955], [3.755, 24.97, 9.045], [3.755, 19.713, 9.045], [3.755, 14.456, 9.045], [3.755, 9.199, 9.045], [3.755, 3.943, 9.045], [0.0, 5.257, 7.0], [0.0, 0.0, 7.0], [0.0, 21.027, 7.0], [0.0, 15.77, 7.0], [0.0, 10.514, 7.0], [0.0, 13.142, 7.0], [0.0, 7.885, 7.0], [0.0, 2.628, 7.0], [0.0, 23.656, 7.0], [0.0, 18.399, 7.0], [1.877, 1.314, 7.135], [1.877, 22.342, 7.135], [1.877, 17.085, 7.135], [1.877, 11.828, 7.135], [1.877, 6.571, 7.135]]}, "structure_after_dft": {"cell_A": [[3.755, 0.0, 0.0], [0.0, 26.284, 0.0], [0.0, 0.0, 26.75]], "symbols": ["Sn", "Sn", "O", "O", "Sn", "Sn", "O", "O", "Sn", "Sn", "O", "O", "Sn", "Sn", "O", "O", "Sn", "Sn", "O", "O", "Sn", "Sn", "O", "O", "Sn", "Sn", "O", "O", "Si", "Si", "Si", "Si", "Si", "Si", "Si", "Si", "Si", "Si", "Ni", "Ni", "Ni", "Ni", "Ni", "Si", "Si", "Si", "Si", "Si", "Si", "Si", "Si", "Si", "Si", "Ni", "Ni", "Ni", "Ni", "Ni", "Si", "Si", "Si", "Si", "Si", "Si", "Si", "Si", "Si", "Si", "Ni", "Ni", "Ni", "Ni", "Ni", "Si", "Si", "Si", "Si", "Si", "Si", "Si", "Si", "Si", "Si", "Ni", "Ni", "Ni", "Ni", "Ni", "Si", "Si", "Si", "Si", "Si", "Si", "Si", "Si", "Si", "Si", "Ni", "Ni", "Ni", "Ni", "Ni"], "positions_A": [[3.756, 14.456, 19.357], [5.633, 16.444, 17.203], [3.756, 16.314, 18.241], [5.633, 14.456, 18.122], [3.756, 18.073, 19.762], [5.633, 19.954, 17.396], [3.756, 19.977, 18.752], [5.633, 18.041, 18.643], [3.755, 21.899, 19.721], [5.632, 23.518, 17.166], [3.755, 23.688, 18.245], [5.633, 21.89, 18.581], [3.755, 25.594, 19.31], [5.633, 27.597, 17.141], [3.755, 27.597, 18.242], [5.633, 25.572, 18.091], [3.755, 29.6, 19.311], [5.632, 31.675, 17.165], [3.755, 31.506, 18.244], [5.633, 29.621, 18.092], [3.756, 33.295, 19.719], [5.633, 35.242, 17.397], [3.756, 35.218, 18.751], [5.633, 33.304, 18.578], [3.756, 37.122, 19.762], [5.633, 38.751, 17.203], [3.756, 38.881, 18.242], [5.633, 37.154, 18.644], [0.001, 20.973, 14.818], [0.0, 15.663, 14.714], [0.0, 10.433, 14.798], [0.001, 5.133, 14.696], [0.0, -0.083, 14.737], [3.755, 2.712, 14.736], [3.755, 23.78, 14.695], [3.755, 18.479, 14.798], [3.755, 13.249, 14.714], [3.756, 7.94, 14.817], [1.878, 17.045, 14.794], [1.878, 11.867, 14.794], [1.878, 6.496, 14.799], [1.878, 1.314, 14.738], [1.878, 22.417, 14.8], [1.877, 23.656, 12.864], [1.877, 18.399, 12.864], [1.877, 13.142, 12.864], [1.877, 7.885, 12.864], [1.877, 2.628, 12.864], [1.877, 5.257, 12.864], [1.877, 0.0, 12.864], [1.877, 21.027, 12.864], [1.877, 15.77, 12.864], [1.877, 10.514, 12.864], [0.0, 19.713, 12.744], [0.0, 14.456, 12.744], [0.0, 9.199, 12.744], [0.0, 3.943, 12.744], [0.0, 24.97, 12.744], [3.755, 0.0, 10.892], [3.755, 21.027, 10.892], [3.755, 15.77, 10.892], [3.755, 10.514, 10.892], [3.755, 5.257, 10.892], [0.0, 7.885, 10.892], [0.0, 2.628, 10.892], [0.0, 23.656, 10.892], [0.0, 18.399, 10.892], [0.0, 13.142, 10.892], [1.877, 22.342, 10.908], [1.877, 17.085, 10.908], [1.877, 11.828, 10.908], [1.877, 6.571, 10.908], [1.877, 1.314, 10.908], [1.877, 2.628, 8.952], [1.877, 23.656, 8.952], [1.877, 18.399, 8.952], [1.877, 13.142, 8.952], [1.877, 7.885, 8.952], [1.877, 10.514, 8.952], [1.877, 5.257, 8.952], [1.877, 0.0, 8.952], [1.877, 21.027, 8.952], [1.877, 15.77, 8.952], [3.755, 24.97, 9.031], [3.755, 19.713, 9.031], [3.755, 14.456, 9.031], [3.755, 9.199, 9.031], [3.755, 3.943, 9.031], [0.0, 5.257, 7.044], [0.0, 0.0, 7.044], [0.0, 21.027, 7.044], [0.0, 15.77, 7.044], [0.0, 10.514, 7.044], [0.0, 13.142, 7.044], [0.0, 7.885, 7.044], [0.0, 2.628, 7.044], [0.0, 23.656, 7.044], [0.0, 18.399, 7.044], [1.877, 1.314, 7.119], [1.877, 22.342, 7.119], [1.877, 17.085, 7.119], [1.877, 11.828, 7.119], [1.877, 6.571, 7.119]]}}, {"contact_thickness": "6 planes", "contact_strains": [-0.0121, -0.0221], "area_A2": 98.69, "weight": 0.5, "values": {"electron_barrier_eV": 1.519, "hole_barrier_eV": 2.469, "work_function_of_slab_underside_eV": 4.685, "vacuum_level_change_on_adding_sheet_eV": -0.975, "rigid_work_of_separation_J_per_m2": 0.978, "spacing_between_outer_planes_A": 2.512}, "largest_force_eV_per_A": 0.011, "structure_from_learned_potential": {"cell_A": [[3.755, 0.0, 0.0], [0.0, 26.284, 0.0], [0.0, 0.0, 28.673]], "symbols": ["Sn", "Sn", "O", "O", "Sn", "Sn", "O", "O", "Sn", "Sn", "O", "O", "Sn", "Sn", "O", "O", "Sn", "Sn", "O", "O", "Sn", "Sn", "O", "O", "Sn", "Sn", "O", "O", "Si", "Si", "Si", "Si", "Si", "Si", "Si", "Si", "Si", "Si", "Ni", "Ni", "Ni", "Ni", "Ni", "Si", "Si", "Si", "Si", "Si", "Si", "Si", "Si", "Si", "Si", "Ni", "Ni", "Ni", "Ni", "Ni", "Si", "Si", "Si", "Si", "Si", "Si", "Si", "Si", "Si", "Si", "Ni", "Ni", "Ni", "Ni", "Ni", "Si", "Si", "Si", "Si", "Si", "Si", "Si", "Si", "Si", "Si", "Ni", "Ni", "Ni", "Ni", "Ni", "Si", "Si", "Si", "Si", "Si", "Si", "Si", "Si", "Si", "Si", "Ni", "Ni", "Ni", "Ni", "Ni", "Si", "Si", "Si", "Si", "Si", "Si", "Si", "Si", "Si", "Si", "Ni", "Ni", "Ni", "Ni", "Ni"], "positions_A": [[3.761, 24.327, 21.238], [5.638, 26.386, 19.07], [3.762, 26.215, 20.133], [5.637, 24.327, 20.013], [3.761, 28.001, 21.624], [5.636, 29.961, 19.308], [3.761, 29.938, 20.66], [5.638, 28.011, 20.475], [3.761, 31.853, 21.667], [5.639, 33.498, 19.126], [3.761, 33.622, 20.151], [5.638, 31.882, 20.534], [3.759, 35.48, 21.286], [5.638, 37.468, 19.131], [3.761, 37.346, 20.16], [5.637, 35.483, 20.028], [3.761, 39.109, 21.673], [5.638, 40.993, 19.309], [3.76, 41.021, 20.658], [5.638, 39.084, 20.543], [3.76, 42.958, 21.62], [5.638, 44.571, 19.066], [3.761, 44.743, 20.126], [5.637, 42.95, 20.47], [3.76, 46.63, 21.232], [5.637, 48.623, 19.075], [3.76, 48.62, 20.156], [5.637, 46.63, 20.006], [0.0, 20.936, 16.644], [0.002, 15.712, 16.719], [0.002, 10.405, 16.638], [0.001, 5.162, 16.694], [0.003, -0.125, 16.618], [3.759, 2.691, 16.715], [3.756, 23.75, 16.644], [3.758, 18.527, 16.617], [3.757, 13.24, 16.69], [3.757, 7.994, 16.634], [1.881, 17.166, 16.733], [1.879, 11.789, 16.734], [1.878, 6.609, 16.732], [1.881, 1.232, 16.734], [1.877, 22.342, 16.684], [1.877, 23.656, 14.799], [1.877, 18.399, 14.799], [1.877, 13.142, 14.799], [1.877, 7.885, 14.799], [1.877, 2.628, 14.799], [1.877, 5.257, 14.799], [1.877, 0.0, 14.799], [1.877, 21.027, 14.799], [1.877, 15.77, 14.799], [1.877, 10.514, 14.799], [0.0, 19.713, 14.631], [0.0, 14.456, 14.631], [0.0, 9.199, 14.631], [0.0, 3.943, 14.631], [0.0, 24.97, 14.631], [3.755, 0.0, 12.779], [3.755, 21.027, 12.779], [3.755, 15.77, 12.779], [3.755, 10.514, 12.779], [3.755, 5.257, 12.779], [0.0, 7.885, 12.779], [0.0, 2.628, 12.779], [0.0, 23.656, 12.779], [0.0, 18.399, 12.779], [0.0, 13.142, 12.779], [1.877, 22.342, 12.857], [1.877, 17.085, 12.857], [1.877, 11.828, 12.857], [1.877, 6.571, 12.857], [1.877, 1.314, 12.857], [1.877, 2.628, 10.914], [1.877, 23.656, 10.914], [1.877, 18.399, 10.914], [1.877, 13.142, 10.914], [1.877, 7.885, 10.914], [1.877, 10.514, 10.914], [1.877, 5.257, 10.914], [1.877, 0.0, 10.914], [1.877, 21.027, 10.914], [1.877, 15.77, 10.914], [3.755, 24.97, 10.866], [3.755, 19.713, 10.866], [3.755, 14.456, 10.866], [3.755, 9.199, 10.866], [3.755, 3.943, 10.866], [0.0, 5.257, 8.916], [0.0, 0.0, 8.916], [0.0, 21.027, 8.916], [0.0, 15.77, 8.916], [0.0, 10.514, 8.916], [0.0, 13.142, 8.916], [0.0, 7.885, 8.916], [0.0, 2.628, 8.916], [0.0, 23.656, 8.916], [0.0, 18.399, 8.916], [1.877, 1.314, 9.07], [1.877, 22.342, 9.07], [1.877, 17.085, 9.07], [1.877, 11.828, 9.07], [1.877, 6.571, 9.07], [1.877, 7.885, 7.0], [1.877, 2.628, 7.0], [1.877, 23.656, 7.0], [1.877, 18.399, 7.0], [1.877, 13.142, 7.0], [1.877, 15.77, 7.0], [1.877, 10.514, 7.0], [1.877, 5.257, 7.0], [1.877, 26.284, 7.0], [1.877, 21.027, 7.0], [0.0, 3.943, 7.1], [0.0, 24.97, 7.1], [0.0, 19.713, 7.1], [0.0, 14.456, 7.1], [0.0, 9.199, 7.1]]}, "structure_after_dft": {"cell_A": [[3.755, 0.0, 0.0], [0.0, 26.284, 0.0], [0.0, 0.0, 28.673]], "symbols": ["Sn", "Sn", "O", "O", "Sn", "Sn", "O", "O", "Sn", "Sn", "O", "O", "Sn", "Sn", "O", "O", "Sn", "Sn", "O", "O", "Sn", "Sn", "O", "O", "Sn", "Sn", "O", "O", "Si", "Si", "Si", "Si", "Si", "Si", "Si", "Si", "Si", "Si", "Ni", "Ni", "Ni", "Ni", "Ni", "Si", "Si", "Si", "Si", "Si", "Si", "Si", "Si", "Si", "Si", "Ni", "Ni", "Ni", "Ni", "Ni", "Si", "Si", "Si", "Si", "Si", "Si", "Si", "Si", "Si", "Si", "Ni", "Ni", "Ni", "Ni", "Ni", "Si", "Si", "Si", "Si", "Si", "Si", "Si", "Si", "Si", "Si", "Ni", "Ni", "Ni", "Ni", "Ni", "Si", "Si", "Si", "Si", "Si", "Si", "Si", "Si", "Si", "Si", "Ni", "Ni", "Ni", "Ni", "Ni", "Si", "Si", "Si", "Si", "Si", "Si", "Si", "Si", "Si", "Si", "Ni", "Ni", "Ni", "Ni", "Ni"], "positions_A": [[3.755, 24.336, 21.254], [5.632, 26.422, 19.11], [3.755, 26.247, 20.197], [5.632, 24.352, 20.035], [3.755, 28.04, 21.663], [5.633, 29.978, 19.335], [3.755, 29.958, 20.67], [5.632, 28.053, 20.527], [3.755, 31.861, 21.696], [5.633, 33.49, 19.142], [3.755, 33.62, 20.189], [5.633, 31.885, 20.579], [3.756, 35.483, 21.3], [5.633, 37.476, 19.142], [3.755, 37.346, 20.188], [5.633, 35.483, 20.062], [3.755, 39.106, 21.695], [5.633, 40.988, 19.333], [3.755, 41.009, 20.669], [5.633, 39.081, 20.578], [3.755, 42.927, 21.661], [5.632, 44.545, 19.109], [3.755, 44.72, 20.196], [5.632, 42.915, 20.526], [3.755, 46.631, 21.253], [5.632, 48.626, 19.075], [3.755, 48.626, 20.175], [5.632, 46.614, 20.034], [0.0, 20.944, 16.625], [0.0, 15.718, 16.704], [0.0, 10.408, 16.6], [0.0, 5.177, 16.687], [0.0, -0.124, 16.584], [3.756, 2.681, 16.704], [3.755, 23.738, 16.625], [3.755, 18.522, 16.584], [3.755, 13.222, 16.687], [3.755, 7.991, 16.601], [1.878, 17.164, 16.733], [1.878, 11.784, 16.728], [1.878, 6.614, 16.728], [1.878, 1.235, 16.733], [1.878, 22.342, 16.673], [1.877, 23.656, 14.791], [1.877, 18.399, 14.791], [1.877, 13.142, 14.791], [1.877, 7.885, 14.791], [1.877, 2.628, 14.791], [1.877, 5.257, 14.791], [1.877, 0.0, 14.791], [1.877, 21.027, 14.791], [1.877, 15.77, 14.791], [1.877, 10.514, 14.791], [0.0, 19.713, 14.603], [0.0, 14.456, 14.603], [0.0, 9.199, 14.603], [0.0, 3.943, 14.603], [0.0, 24.97, 14.603], [3.755, 0.0, 12.76], [3.755, 21.027, 12.76], [3.755, 15.77, 12.76], [3.755, 10.514, 12.76], [3.755, 5.257, 12.76], [0.0, 7.885, 12.76], [0.0, 2.628, 12.76], [0.0, 23.656, 12.76], [0.0, 18.399, 12.76], [0.0, 13.142, 12.76], [1.877, 22.342, 12.854], [1.877, 17.085, 12.854], [1.877, 11.828, 12.854], [1.877, 6.571, 12.854], [1.877, 1.314, 12.854], [1.877, 2.628, 10.913], [1.877, 23.656, 10.913], [1.877, 18.399, 10.913], [1.877, 13.142, 10.913], [1.877, 7.885, 10.913], [1.877, 10.514, 10.913], [1.877, 5.257, 10.913], [1.877, 0.0, 10.913], [1.877, 21.027, 10.913], [1.877, 15.77, 10.913], [3.755, 24.97, 10.823], [3.755, 19.713, 10.823], [3.755, 14.456, 10.823], [3.755, 9.199, 10.823], [3.755, 3.943, 10.823], [0.0, 5.257, 8.901], [0.0, 0.0, 8.901], [0.0, 21.027, 8.901], [0.0, 15.77, 8.901], [0.0, 10.514, 8.901], [0.0, 13.142, 8.901], [0.0, 7.885, 8.901], [0.0, 2.628, 8.901], [0.0, 23.656, 8.901], [0.0, 18.399, 8.901], [1.877, 1.314, 9.06], [1.877, 22.342, 9.06], [1.877, 17.085, 9.06], [1.877, 11.828, 9.06], [1.877, 6.571, 9.06], [1.877, 7.885, 7.035], [1.877, 2.628, 7.035], [1.877, 23.656, 7.035], [1.877, 18.399, 7.035], [1.877, 13.142, 7.035], [1.877, 15.77, 7.035], [1.877, 10.514, 7.035], [1.877, 5.257, 7.035], [1.877, 26.284, 7.035], [1.877, 21.027, 7.035], [0.0, 3.943, 7.068], [0.0, 24.97, 7.068], [0.0, 19.713, 7.068], [0.0, 14.456, 7.068], [0.0, 9.199, 7.068]]}}], "notes_on_the_results": {"notes": ["some of the sheet's atoms lie about a bond's length from the contact's, so mixed states may lie in its gap"]}, "run_times": ["starting structure from the learned potential PET-MAD, 2 runs (103 to 118 atoms): 118 to 120 s each on 16 vCPUs (AMD EPYC).", "r²SCAN+rVV10 relaxation in our DFT code, 2 runs (103 to 118 atoms): 230 to 329 s each on 60 vCPUs (AMD EPYC).", "r²SCAN+rVV10 single point in our DFT code, 2 runs (103 to 118 atoms): 154 to 201 s each on 60 vCPUs (AMD EPYC).", "r²SCAN+rVV10 single points on the whole and its two parts in our DFT code, 2 runs (103 to 118 atoms): 220 to 283 s each on 60 vCPUs (AMD EPYC)."]}